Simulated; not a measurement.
{"formula": "YZnAl", "space_group": "P6_3/mmc", "property": "electric field gradients and quadrupole couplings", "method": {"name": "r²SCAN", "program": "dft", "known_error": "In our tests on 74 crystals, 83 quadrupole couplings of various elements lay typically 10% from the measured ones, and within 25% four times in five, though small ones can be far off."}, "notes": ["The gradients are for atoms at rest. Vzz is the tensor's principal value of largest size. A coupling is the size of eQVzz/h, for the isotope's tabulated quadrupole moment Q (Stone, IAEA, INDC(NDS)-0833, 2021).", "The remaining notes are on the crystal's structure and ground state.", "A real form can lie above another if it is made at high pressure or temperature. DFT can also misrank two forms, as r²SCAN puts rutile above anatase, and hcp Co above bcc."], "caution": "Some of these results are doubtful; see the notes after them.", "structure": {"cell": {"a": 4.435, "c": 7.279}, "sites": [["Y", "2a", 0, 0, 0], ["Zn", "2c", "1/3", "2/3", 0.25], ["Al", "2d", "1/3", "2/3", 0.75]], "relaxed_in": "r²SCAN", "starting_structure": "a calculated one from the Materials Project"}, "values": {"sites": {"Y": {"Vzz_1e21_V_per_m2": -3.66, "asymmetry": 0.0}, "Zn": {"Vzz_1e21_V_per_m2": 6.1, "asymmetry": 0.0, "isotope": "67Zn", "quadrupole_coupling_size_MHz": 18.0, "highest_NQR_line_MHz": 5.4}, "Al": {"Vzz_1e21_V_per_m2": 2.24, "asymmetry": 0.0, "Vzz_axis": "along c", "isotope": "27Al", "quadrupole_coupling_size_MHz": 7.94, "highest_NQR_line_MHz": 2.38}}}, "ground_state": {"method": "r²SCAN", "program": "dft", "energy_above_hull_meV_per_atom": 9, "magnetic_order": "none"}, "notes_on_the_results": {"notes": ["By Löwdin's projections, Al's p orbital along the axis of Vzz holds 0.93 electrons, and the two across it 1.02 each on average. These counts move charge from anions to cations, so they compare only between sites with like neighbours, and to about 0.03 electron. So small an imbalance says little about the gradient.", "At Y and Zn, a coarser mesh of k-points may change the gradient by up to a quarter, or by 0.04 × 10²¹ V/m² where it is small.", "The remaining notes are on the crystal's structure and ground state.", "The crystal lies 9 meV per atom above another structure of this formula, one built by analogy with a form of HoRhAl, in space group Pnma."]}, "run_times": {"this_property": ["r²SCAN single point with electric field gradients (6 atoms, 3,971 k-points): 7 s on 16 vCPUs (AMD EPYC).", "r²SCAN single point with electric field gradients (6 atoms, 1,764 k-points): 10 s on 4 vCPUs (AMD EPYC).", "r²SCAN single point (6 atoms, 847 k-points): 7 s on 4 vCPUs (Intel Xeon).", "Together these used 3.0 vCPU-minutes."]}}